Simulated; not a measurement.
{"formula": "Cd2(SO4)(OH)2", "space_group": "C2/c", "property": "lattice thermal conductivity", "of": {"temperature_K": 300}, "method": {"name": "the phonons' Boltzmann equation with three-phonon, four-phonon and isotope scattering, and wave-like tunnelling between branches, on forces from r²SCAN", "program": "The DFT code, phono3py 4.13 and FourPhonon 1.3, with our own scripts for the force constants", "known_error": "In our tests near 300 K, some in PBEsol, crystals that were too anharmonic for this method or had imaginary modes came out at 0.3 to 4 times the measured value."}, "notes": ["The crystal is taken as perfectly ordered, and any mixing of its elements on one kind of site, as in a solid solution, would usually lower the conductivity, and greatly if their masses differ widely.", "An element's sites are numbered in the order in which the structure lists them.", "Wavevectors q are in the reciprocal axes of the conventional cell.", "The remaining notes are on the crystal's structure and ground state.", "The gap in r²SCAN is typically 20 to 30% too narrow, by our tests."], "caution": "Some of these results are doubtful; see the notes after them.", "values": {"conductivity_W_per_m_K": null}, "structure": {"cell": {"a": 11.602, "b": 7.753, "c": 6.485, "beta": 116.74}, "sites": [["Cd", "8f", 0.2487, 0.0974, 0.1866], ["H", "8f", 0.0904, 0.1398, 0.6931], ["S", "4e", 0, 0.3132, 0.25], ["O", "8f", 0.0417, 0.2056, 0.108], ["O", "8f", 0.1093, 0.4248, 0.4058], ["O", "8f", 0.1816, 0.1335, 0.7995]], "relaxed_in": "r²SCAN", "starting_structure": "a calculated one from the Materials Project"}, "ground_state": {"method": "r²SCAN", "program": "dft", "energy_above_hull_meV_per_atom": 0, "magnetic_order": "none"}, "notes_on_the_results": {"notes": ["The conductivity isn't settled, since the calculation gives its phonons a mean width of 9.1% of their frequencies, which is too wide for the method, whose limit is 8%. That width may be the method's error, since the crystal has stiff bonds, with phonons up to 3671 cm⁻¹, and where such bonds swing, as in a molecular ion, this method can overstate four-phonon scattering. Without four-phonon scattering, whose calculated rates are unsure once they are so high, the mean width would be 2.9%. The fitted force constants give no imaginary phonon.", "The solution itself came to 1.35 W/(m K), as a mean over directions. That and the figures below may be far off, and count as no values. In our tests, crystals that were too anharmonic mostly came out at 0.4 to 0.9 times their measured conductivities, but CuI at 4 times. The force constants were fitted to the forces in 70 randomly displaced supercells, with Born charges found by perturbation theory with r²SCAN.", "By direction, the solution came to 1.26 W/(m K) along a, 1.29 along b and 1.28 along c, and its principal values are 1.14, 1.29 and 1.62. The lowest lies 30° from a.", "The heat capacity is 2.24 MJ/(m³ K). In displacements as large as classical thermal motion's, the cubic forces are 15% of the harmonic ones. The strongest bonds set that figure, which says little of a loosely held atom. Over all the modes, most of which carry little heat, the phonons' widths are on average 9.1% of their frequencies, and would be 2.9% without four-phonon scattering. Four-phonon collisions make 30% of the scattering of those that carry the heat.", "Half of the heat is carried by phonons below 40 cm⁻¹, and nine tenths below 146, in a spectrum that reaches 3671 and whose widest gap runs from 1172 to 3649. Half is carried by free paths of over 19 nm, in modes that hold 0.47% of the heat capacity. Half is carried by phonons that are faster than 2.2 km/s, and half by those that live longer than 8.6 ps. These medians follow whichever modes still carry the heat, so more scattering can raise them.", "By frequency, in steps of 50 cm⁻¹ from zero, the shares of the heat are 70, 16, 5, 2, 1 and 1%, with 5% above 300. By branch, counted from the lowest at each wavevector, the first 6 carry 25, 35, 16, 2, 2 and 1%, and the other 60 together 19%.", "These are the 8 modes with the largest shares of the heat on this mesh of 210 wavevectors, each with its number of equivalent wavevectors, its frequency, speed and lifetime, and their joint share: branch 2 at q = (0, 0, 1/7), ×2, 21 cm⁻¹, 2.5 km/s, 43 ps, 6.8%; branch 2 at q = (0, 1/5, 0), ×2, 21 cm⁻¹, 2.5 km/s, 35 ps, 6.1%; branch 3 at q = (0, 1/5, 0), ×2, 40 cm⁻¹, 4.4 km/s, 10 ps, 5.6%; branch 3 at q = (0, 0, 1/7), ×2, 40 cm⁻¹, 4.5 km/s, 8.7 ps, 4.5%; branch 1 at q = (0, 0, 1/7), ×2, 18 cm⁻¹, 2.2 km/s, 34 ps, 4.1%; branch 1 at q = (1/3, 1/5, −1/7), ×4, 27 cm⁻¹, 1.9 km/s, 15 ps, 3.0%; branch 2 at q = (1/3, 1/5, 0), ×4, 35 cm⁻¹, 2.4 km/s, 8.8 ps, 2.6%; branch 2 at q = (0, 1/5, 1/7), ×4, 31 cm⁻¹, 2.5 km/s, 9.0 ps, 2.6%. The modes nearest Γ also stand for the longer waves that the mesh misses, so their shares, and those of the lowest frequencies, depend on the mesh. The four-phonon rates are sampled at random, so the lifetime and share of a mode that is scattered mostly that way can be far off.", "It would be 52% higher without four-phonon scattering, the same with one isotope of each element, and the same by relaxation times. Tunnelling between modes gives 30% of it, or 0.41 W/(m K), which is left out of the shares of the heat above. Our own correction for the longest sound waves, which phono3py's mesh samples poorly, gives 15% of the conductivity. In grains of 100 nm, whose walls scatter every phonon, it is 1.14 W/(m K), or 84% as much. That includes 0.41 W/(m K) of tunnelling, which was calculated again with the walls' scattering added to the modes' widths. Of the heat in those grains, tunnelling aside, half is carried below 40 cm⁻¹ and nine tenths below 165, and the lowest three branches carry 70%. With tunnelling, the conductivity within such a grain is 1.14 W/(m K) along a, 1.06 along b and 1.05 along c. Tunnelling isn't calculated again for the mean values without four-phonon scattering and with one isotope of each element, but is held at 0.41 W/(m K).", "By the fitted force constants, the lowest optical mode at Γ is 62 cm⁻¹, with 79% of its kinetic energy on Cd and 14% on O (10% on O1); and the lowest mode of the waves that double the cell, at the zone-boundary point q = (1, 0, 0), is 45 cm⁻¹, with 84% of its kinetic energy on Cd and 15% on O. A mode can be low because its atoms are heavy, so these shares needn't show which atom is held most loosely.", "At 300 K its phonons are strongly damped. Heat then also shifts their frequencies, which is left out, and can change the value by a third or more. The widths and the four-phonon share may be too high, and the conductivity too low, since the crystal has stiff bonds, with phonons up to 3671 cm⁻¹, and where such bonds swing, as in a molecular ion, this method can overstate four-phonon scattering. Hydrogen's zero-point motion is large, and its effect on the force constants is left out. In our test, r²SCAN gave LiH 1.5 times its measured conductivity, and NaH 3 times a pressed pellet's.", "A separate calculation of its harmonic spectrum, by frozen waves, found no imaginary mode at its own wavevectors."]}, "run_times": {"this_property": ["Drawing of randomly displaced supercells: 2 s on 4 vCPUs (AMD EPYC).", "r²SCAN single point, 60 runs: from 7 s (88 atoms, 4 k-points) to 29 s (110 atoms, 9 k-points) on 16 vCPUs (AMD EPYC), summing to 12 min.", "r²SCAN single point, 14 runs: from 14 s to 25 s (both of those: 66 atoms, 4 k-points) on 4 vCPUs (AMD EPYC), summing to 4.5 min.", "r²SCAN DFPT permittivity and Born charges with their ground state (22 atoms, 36 k-points, further k-points of its own for the field's response): 24 s on 16 vCPUs (AMD EPYC).", "phono3py and FourPhonon, phonon Boltzmann transport with three-phonon scattering and randomly sampled four-phonon processes, after a fit of force constants to given forces (22 atoms, 210 three-phonon q-points): 3.6 min on 16 vCPUs (Intel Xeon).", "Together these used 4.6 vCPU-hours."]}}